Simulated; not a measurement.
{"step": "CH3CH(CH3)NCHCHNC(CH2)CH3* → CH3CH(CH3)NCHCHNC(CH)CH3* + H*", "face": "NiAl(110)", "about": "Part of a network of reactions for the thermal atomic layer deposition of NiAl on itself. The slab was cut from the crystal at rev-vdW-DF2's lattice (a = 2.881 Å), and is 6.2 Å thick, with its lowest 50% of atoms held and Al and Ni outermost. In rev-vdW-DF2 it had the lowest surface energy of 8 endings of 5 low-index faces that aren't polar, each in its smallest cell, at chemical potentials midway between those of the film's equilibria with its two neighbouring solids. In rev-vdW-DF2's tests of this slab with Cl, CO and an adatom, a finer k-mesh than the energies' moved an energy of adsorption by up to 0.02 eV (1.2%), a wider cell (where the site was the same) by 0.01 eV (1.1%), and more held layers by 0.04 eV (2.9%), where the percentages are of those energies' mean size.", "method": "Plane-wave PAW DFT in our DFT code. rev-vdW-DF2 made the structures and vibrations, from starts that learned potentials proposed, and r²SCAN+rVV10, optB88-vdW and RPBE are single points on those structures. optB88-vdW is close kin to rev-vdW-DF2, so their agreement shows little, and RPBE has no dispersion, so it binds large fragments too weakly. A star marks what is adsorbed. Each fragment is alone in its cell on a clean face, where a film that grows is crowded and rough. Energies are electronic, with no zero-point energy unless they say so. The slab is Al56Ni56, with its lowest 56 atoms held, in a cell of 1.64 nm² by 25 Å, with a dipole correction. Its k-mesh is 2×2 shifted for structures and 3×3 for energies, which are extrapolated from a Gaussian smearing of 0.2 eV. Each energy had a search for lower electronic states. rev-vdW-DF2's also tested for a magnet, and the other methods have spin only where it found one. Wavenumbers are with the slab held still, so by the reduced mass the stretch of a bond to one of its atoms is too low, by up to about half where that atom is much the lighter. Reactants and products are each at their lowest found, and apart, from runs that aren't among those timed here. Free molecules and solids were relaxed in rev-vdW-DF2 too, in cells and meshes of their own, and each method has one cutoff for them and the slab. Atoms count as bonded within 1.22 times the sum of their covalent radii plus 0.1 Å, and hollows of different stacking aren't told apart.", "search": "The learned potential PET-MAD began 18 scans and 40 guesses with the bonds half made, and refined the lowest, which it also tried at 24 other places. Another learned potential climbed from 32 copies of the lowest tops. DFT tried 2 of the lowest paths, and a lower one may exist. Moves between sites and conformers are taken to be faster than the step. One calculator jumped between all these structures, which is the likely cause of any warning on its trajectory's energy.", "known_errors": ["Against 15 barriers of small molecules on Ru, Rh, Ir and NiAl, derived from measurements (three are those of functionals that match molecular beams, one of them RPBE), the mean absolute error was 0.41 eV (46% of the mean size) in rev-vdW-DF2, 0.50 (55%) in r²SCAN+rVV10, 0.35 (39%) in optB88-vdW and 0.16 (18%) in RPBE. On average rev-vdW-DF2 put the 7 from the gas 0.56 eV (77%) too low, the 5 splittings on the surface 0.29 eV (31%) too low and the 3 recombinations 0.28 eV (22%) too high. In rev-vdW-DF2, 29 differences between them of over 0.2 eV (0.87 on average) were 58% off, and 86% had the right sign. So rev-vdW-DF2 missed our pass mark (0.2 eV and 25%, with differences under 50% off and 85% right in sign). RPBE met it. Trends between faces are barely tested. No measured case had a halogen, a precursor or a large ligand, or was on Mo or a silicide.", "A random 162 steps were searched again on PET-MAD alone, about three times as hard and from another seed. In rev-vdW-DF2 its top was over 0.1 eV lower (about 14% of a typical barrier) in 24, and that much higher in 11. Only 10 of the lower ones were converged saddles that lead to the products, and those were at most 0.5 eV lower.", "As a test of the program alone, VASP made r²SCAN+rVV10 single points on the same structures for 1099 steps of smaller fragments without spin. Its barriers differed from our DFT code's by a mean 0.004 eV (0.6% of their mean size), and by at most 0.03."], "outcome": "The top is a saddle that was converged on DFT's forces, with a negative curvature along its mode. DFT relaxations from its two sides gave the structures before and after it. Those could stop at 0.05 eV/Å, so either may be a shelf and no true minimum.", "top_above_the_reactants_eV": {"rev-vdW-DF2": 0.55, "r²SCAN+rVV10": 0.55, "optB88-vdW": 0.59, "RPBE": 0.61, "range": "0.06 eV, 10% of their mean size (0.04 eV without RPBE)"}, "top_above_the_free_molecule_eV": {"rev-vdW-DF2": -1.98, "r²SCAN+rVV10": -2.49, "optB88-vdW": -1.85, "RPBE": 0.58, "range": "3.07 eV, 178% of their mean size (0.64 eV without RPBE)", "signs": "differ, but only by RPBE's"}, "reaction_energy_eV": {"rev-vdW-DF2": 0.02, "r²SCAN+rVV10": -0.04, "optB88-vdW": 0.04, "RPBE": 0.05, "range": "0.09 eV, of values near zero (0.08 eV without RPBE)", "signs": "differ"}, "rates": {"about": "By transition-state theory, at kT/h over the highest in free energy of the top and the two sides, with no tunnelling, diffusion or count of equivalent paths. Where two fragments meet, a constant is per site, and is to be multiplied by both coverages. The adsorbate's atoms vibrate harmonically on a rigid slab, with imaginary modes and those under 50 cm⁻¹ raised to that, which understates the entropy of what is loosely bound.", "°C": [200, 300, 400], "forward": {"rev-vdW-DF2_zero_point_change_to_the_top_eV": -0.14, "rev-vdW-DF2_prefactor_over_the_top_at_300_°C_per_s": "8.4e+12", "log10_rate_constant_per_s": {"rev-vdW-DF2": [8.4, 9.3, 9.9], "r²SCAN+rVV10": [8.5, 9.3, 9.9], "optB88-vdW": [8.1, 9.0, 9.6], "RPBE": [7.8, 8.7, 9.4], "range": [0.7, 0.6, 0.5], "range_without_RPBE": [0.4, 0.3, 0.3]}}, "backward": {"rev-vdW-DF2_zero_point_change_to_the_top_eV": -0.01, "rev-vdW-DF2_prefactor_over_the_top_at_300_°C_per_s": "7.7e+12", "log10_rate_constant_per_s": {"rev-vdW-DF2": [7.2, 8.3, 9.0], "r²SCAN+rVV10": [6.6, 7.8, 8.6], "optB88-vdW": [7.1, 8.2, 8.9], "RPBE": [6.9, 8.0, 8.7], "range": [0.6, 0.5, 0.4], "range_without_RPBE": [0.6, 0.5, 0.4]}}, "from_the_gas": {"about": "Of an ideal gas that is trapped at every collision, and then either leaves or takes this step, on 15 sites a nm².", "collisions_per_site_and_s_at_10_Pa": [6900.0, 6200.0, 5800.0], "log10_chance_per_collision": {"rev-vdW-DF2": [0.0, 0.0, 0.0], "r²SCAN+rVV10": [0.0, 0.0, 0.0], "optB88-vdW": [0.0, 0.0, 0.0], "RPBE": [-13.0, -12.1, -11.4], "range": [13.0, 12.1, 11.4], "range_without_RPBE": [0.0, 0.0, 0.0]}}}, "in_rev-vdW-DF2": {"apart": {"CH3CH(CH3)NCHCHNC(CH2)CH3*": "C to 1 Al and 2 Ni; C to 1 Ni (×3); N to 1 Al; N to 1 Al and 1 Ni", "CH3CH(CH3)NCHCHNC(CH)CH3*": "C to 1 Al and 2 Ni; C to 1 Ni (×3); N to 1 Al; N to 1 Al and 1 Ni", "H*": "H to 1 Al and 2 Ni"}, "along_the_path": {"before": {"eV_against_the_top_on_the_structures_mesh": -0.54, "parting_C1–H3_Å": 1.13, "bonded": "C to 1 Al and 2 Ni; C to 1 Ni (×3); N to 1 Al; N to 1 Al and 1 Ni"}, "top": {"eV_against_the_top_on_the_structures_mesh": 0.0, "parting_C1–H3_Å": 1.76, "bonded": "C to 1 Al and 2 Ni; H to 1 Ni; C to 1 Ni (×3); N to 1 Al; N to 1 Al and 1 Ni"}, "after": {"eV_against_the_top_on_the_structures_mesh": -0.48, "parting_C1–H3_Å": 3.03, "bonded": "C to 1 Al and 2 Ni; H to 1 Al and 2 Ni; C to 1 Ni (×3); N to 1 Al; N to 1 Al and 1 Ni"}}, "at_the_top": {"bonds_to_the_slab_Å": {"C1–Ni(s)": [2.02, 2.09], "C1–Al(s)": [2.24], "H3–Ni(s)": [1.49], "C4–Ni(s)": [2.2], "N9–Al(s)": [1.89], "C10–Ni(s)": [2.26], "C12–Ni(s)": [2.06], "N14–Al(s)": [1.95], "N14–Ni(s)": [2.1]}, "own_bonds_Å": {"C1–C4": 1.45, "C4–C5": 1.51, "C4–N9": 1.38, "N9–C10": 1.38, "C10–C12": 1.42, "C12–N14": 1.44, "N14–C15": 1.5, "C15–C17": 1.52, "C15–C21": 1.53}, "bader_charge_e": -1.98, "bader_charges_e": {"C1": -0.58, "C4": 0.36, "C5": 0.03, "N9": -1.38, "C10": 0.31, "C12": 0.19, "N14": -1.27, "C15": 0.32, "C17": 0.02, "C21": 0.01}, "work_function_eV": {"clean": 4.87, "with_it": 4.07}, "d_band_centre_of_the_bonded_atoms_when_clean_eV": -1.54, "largest_move_of_a_slab_atom_Å": 0.3, "wavenumbers_cm-1": "725i 66 83 95 116 143 188 189 210 227 238 249 265 285 294 322 366 390 404 449 486 515 559 569 619 705 779 810 811 862 883 892 921 925 948 984 1003 1089 1104 1111 1142 1153 1237 1275 1275 1306 1317 1342 1353 1360 1367 1418 1422 1424 1429 1442 1444 1449 1884 2839 2882 2920 2930 2934 2969 2993 2999 2999 3007 3011 3015 3033", "structure_Å": "C1 0.00 0.00 1.33; H2 -0.57 0.62 2.05; H3 -0.86 -1.54 1.39; C4 1.29 -0.34 1.90; C5 1.82 0.40 3.10; H6 1.31 1.37 3.20; H7 1.64 -0.20 4.01; H8 2.89 0.60 3.02; N9 1.77 -1.61 1.62; C10 3.05 -2.04 1.91; H11 3.71 -1.38 2.49; C12 3.50 -3.37 1.74; H13 4.41 -3.58 2.32; N14 2.71 -4.54 1.44; C15 2.28 -5.30 2.67; H16 1.82 -6.23 2.27; C17 1.21 -4.54 3.45; H18 0.86 -5.15 4.29; H19 1.61 -3.60 3.84; H20 0.35 -4.31 2.80; C21 3.45 -5.72 3.55; H22 3.90 -4.86 4.07; H23 4.24 -6.22 2.96; H24 3.10 -6.42 4.32; Al(s) -0.96 1.45 -0.08; Ni(s) 1.42 0.71 -0.04; Ni(s) -1.00 -1.11 -0.03; Al(s) 1.35 -2.08 -0.17; Ni(s) 3.96 -2.55 -0.09; Al(s) 3.78 -5.32 0.02; Ni(s) 1.32 -4.51 -0.13"}}, "notes": ["Whatever has over nine atoms other than H is in a wider cell than the rest. Each energy is taken against its own cell's clean slab.", "No barrier was sought between the gas and its adsorbed state."], "run_times": ["a search for a fragment's poses with the learned potential PET-MAD (136 atoms): 1,270 s on 16 vCPUs (AMD EPYC).", "a search for a step's saddles with the learned potential PET-MAD (136 atoms): 2,136 s on 16 vCPUs (AMD EPYC).", "rev-vdW-DF2 search for a saddle and its ends in our DFT code, with the learned potential PET-MAD choosing the steps (136 atoms): 1,295 s on 16 vCPUs (AMD EPYC).", "rev-vdW-DF2 relaxation of a slab in our DFT code (112 atoms): 39 s on 16 vCPUs (AMD EPYC).", "rev-vdW-DF2 single point on a slab in our DFT code, with a search for lower electronic states, 3 runs (112 to 136 atoms): 30 to 517 s each on 16 vCPUs (AMD EPYC, Intel Xeon).", "r²SCAN+rVV10 single point on a slab in our DFT code, with a search for lower electronic states, 2 runs (112 to 136 atoms): 181 to 338 s each on 16 vCPUs (AMD EPYC).", "optB88-vdW single point on a slab in our DFT code, with a search for lower electronic states, 2 runs (112 to 136 atoms): 49 to 97 s each on 16 vCPUs (AMD EPYC).", "RPBE single point on a slab in our DFT code, with a search for lower electronic states, 2 runs (112 to 136 atoms): 39 to 102 s each on 16 vCPUs (AMD EPYC).", "searches for saddles and their ends with a learned potential, and not DFT (136 atoms): 8 s on one shared H100.", "rev-vdW-DF2 force constants of an adsorbate by finite differences in our DFT code, 4 runs (136 atoms): 915 to 1,409 s each on 16 vCPUs (AMD EPYC, Intel Xeon)."]}